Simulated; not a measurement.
{"formula": "Zr2CoP", "space_group": "P2_1/m", "property": "phonon-limited electrical resistivity", "method": {"name": "An attempt at harmonic phonons and their coupling to the electrons by linear response in r²SCAN, without spin–orbit coupling, and then at the Boltzmann equation, whose result our own script scales to the converged plasma energy", "program": "dft", "known_error": "In our tests it gave 0.35 to 1.6 times the measured resistivities of 37 compounds, and typically 0.85 times."}, "notes": ["The remaining notes are on the crystal's structure and ground state.", "r²SCAN puts the magnetic metals Cr, Fe and Co too low in energy beside many of their compounds, so one that has been made can seem unstable, most of all where that element is among its competing phases."], "caution": "Some of these results are doubtful; see the notes after them.", "structure": {"cell": {"a": 5.245, "b": 3.634, "c": 7.455, "beta": 109.98}, "sites": [["Zr", "2e", 0.2051, 0.25, 0.42], ["Zr", "2e", 0.7247, 0.25, 0.936], ["Co", "2e", 0.1414, 0.25, 0.7889], ["P", "2e", 0.6408, 0.25, 0.2888]], "relaxed_in": "r²SCAN", "starting_structure": "a calculated one from the Materials Project"}, "values": {"resistivity_300K_microohm_cm": null}, "ground_state": {"method": "r²SCAN", "program": "dft", "energy_above_hull_meV_per_atom": 12, "magnetic_order": "antiferromagnetic"}, "notes_on_the_results": {"notes": ["No value is given. The ground state has moments, which a run in PBEsol didn't keep, and this calculation is of the crystal without them.", "The run's numbers follow all the same. They may be far off.", "The DFT code relaxed the crystal again in r²SCAN, where its volume is 0.5% smaller. Linear response gave its harmonic phonons and their coupling to the electrons, on a mesh that stands for a supercell 13 Å wide. The electrons' smearing of 0.4 eV, with which the phonons were calculated, can hide a weak charge-density wave. For the sums over the Fermi surface, the phonons and their coupling were interpolated onto a much denser mesh.", "By the Boltzmann equation, phonons give a perfect crystal 57.3 μΩ cm at 300 K, as the inverse of its mean conductivity. Its principal values are 46.6 along b, 49.7 at 52° to c and 92.4 at 32° to a.", "Carriers, in r²SCAN: a plasma energy of 3.24 eV, 0.67 states per eV per atom at the Fermi level, and a root mean square speed of 0.31 × 10⁶ m/s. The plasma energy is a root mean square over directions. Its principal values are 2.55 at 34° to c, 3.49 at 54° to a and 3.57 along b.", "Scattering: λ = 0.51, and λ_tr = 0.52 with each collision counted by how much it turns the current. Half of λ_tr comes from phonons under 19.9 meV. The lifetime, by Drude's formula, is 8.16 fs.", "In μΩ cm, the resistivity is 1207 λ_tr over the square of the plasma energy in eV, times 0.94 for how fully 300 K excites the phonons, and times 1.01 for the rest: the current favours the states that scatter least, and the bands change within kT of the Fermi level. With only the temperature and the phonons' excitation changed, as in Ziman's formula, it rises by 0.373% per K at 300 K, and falls to 7.55 μΩ cm at 77 K, where that formula errs high. Half of the resistivity at 77 K comes from phonons under 18.3 meV.", "The mean free path, weighted by the current, is 3.06 nm. A square wire 8 nm wide along b, the best of three directions at right angles, would have 58.8 μΩ cm, if its walls scatter every electron diffusely. Wires in other directions may differ: in our two tests on cubic metals, they gave up to 7% more in NiAl, and about twice as much in ReO₃.", "By Drude's formula, the resistivity is scaled from the plasma energy on the Fermi surface's mesh to the converged one. The mean free path isn't scaled, and its change with the mesh isn't given. With an eighth of the points on the mesh for the Fermi surface, the resistivity comes out within 1%, and the wire's differs by 1%. The full mesh's density of states is within 3% of the converged one. The phonons' own mesh wasn't refined. At q = (0, 0, 0.5), q = (0, 0.5, 0.5), q = (0.5, 0, 0), q = (0.5, 0, −0.5), q = (0.5, 0.5, 0) and q = (0.5, 0.5, −0.5) in the reciprocal axes of the cell that is given, where a distortion would double the primitive cell, the phonons are merely interpolated, so an instability there could be missed.", "The remaining notes are on the crystal's structure and ground state.", "DFT often gives a metal weak moments that the real one lacks, so this one's may not be real."]}, "run_times": {"this_property": ["r²SCAN single point (8 atoms, 80 k-points): 6 s on 4 vCPUs (AMD EPYC).", "r²SCAN single point (8 atoms, 672 k-points): 10 s on 16 vCPUs (AMD EPYC).", "r²SCAN relaxation (8 atoms, 270 k-points, 5 steps): 9 s on 16 vCPUs (AMD EPYC).", "r²SCAN DFPT electron–phonon coupling with its ground state, Boltzmann resistivity and Eliashberg equations (8 atoms, 324 k-points, 12-point q-mesh, 6,144-point fine k- and q-mesh): 62 min on 60 vCPUs (Intel Xeon).", "Together these used 62 vCPU-hours."]}}